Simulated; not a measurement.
{"formula": "Cu3S2", "space_group": "P-42_1m", "property": "orbital make-up of the electronic states", "method": {"name": "r²SCAN, with Löwdin's projections of the states", "program": "our DFT code", "known_error": "In our tests on 61 crystals, our DFT code and VASP agreed within 0.05 eV on a centre and 1 point on a share nine times in ten, but another choice of orbitals often changes a share by 10 to 60% of itself, and typically moves a centre by 0.1 eV, or by 0.3 for an early metal's d and 0.7 for a metal's p."}, "notes": ["Our DFT code projects the states on free atoms' orbitals, made orthogonal by Löwdin's method, and our own script averages over energy, so counts and shares are approximate.", "A shell's centre is the mean energy of the middle 80% of its filled states, over all its element's atoms, and its marks are the means around their 10% and 90% points. Its count includes its share of the bonds, so a formally empty shell has one too.", "Energies are from the Fermi level, and states are counted down to −12 eV, or −17 for S 3p. A shell may have gaps between its marks, so its centre is a mean and needn't be a level. Weight in a distant band can pull a mark far out, and the centre too.", "Densities of states are of both spins, and are converged to about 5%, except beside narrow peaks and in dips. Those at the Fermi level are averaged over about 0.1 eV, so beside a steep edge they take in its tail.", "The rest of the states lies in shells that aren't named, such as most elements' outer s, or in no orbital, as between the atoms. Most metals' empty p shells aren't projected on, so their neighbours' counts and shares take in part of that weight."], "caution": "The crystal's structure or ground state is in some doubt; see the notes after the results.", "structure": {"cell": {"a": 6.163, "c": 4.029}, "sites": [["Cu", "2a", 0, 0, 0], ["Cu", "4e", 0.1466, 0.6466, 0.2631], ["S", "4e", 0.276, 0.776, 0.7527]], "relaxed_in": "r²SCAN", "starting_structure": "a calculated one from the Alexandria database"}, "values": {"filled_shells": {"Cu 3d": {"electrons_per_atom": 9.7, "centre_eV": -2.68, "lower_mark_eV": -4.5, "upper_mark_eV": -1.4}, "S 3p": {"electrons_per_atom": 4.9, "centre_eV": -4.43, "lower_mark_eV": -6.6, "upper_mark_eV": -0.8}}, "states_at_the_fermi_level_per_eV_per_atom": 0.66, "mean_states_per_eV_per_atom_in_ranges_from_the_fermi_level": {"−1.5 to 0 eV": 0.69, "−0.3 to 0 eV": 0.68, "0 to 0.3 eV": 0.58, "0 to 1.5 eV": 0.13}, "shares_at_the_fermi_level_percent": {"Cu 3d": 48, "S 3p": 47, "the rest": 4}, "states_at_the_fermi_level_per_eV_per_atom_of_its_element": {"Cu 3d": 0.53, "S 3p": 0.78}}, "ground_state": {"method": "r²SCAN", "program": "our DFT code", "energy_above_hull_meV_per_atom": 0, "magnetic_order": "ferromagnetic", "kind_of_order_is_decided_in_this_method": false}, "notes_on_the_results": {"notes": ["Within 1.5 eV of the Fermi level the density of states, per eV and atom and averaged over about 0.1 eV, is highest (1.20) at the lower end of that range. Unaveraged, it is under 0.002, as in a gap or a very light band, from about +0.62 to +1.62 eV.", "The remaining notes are on the crystal's structure and ground state.", "The magnetic order is undecided, since a rougher run with opposed spins, which are slight within the atomic spheres, ended near or below parallel spins and wasn't followed up. DFT often gives a metal weak moments that the real one lacks, so this one's may not be real."]}, "run_times": {"this_property": ["Our DFT code, r²SCAN single point with density of states (10 atoms, 324 k-points, 1,936-point k-mesh for the density of states, spin-polarised): 88 s on 16 vCPUs (AMD EPYC)."]}}